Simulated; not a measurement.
{"formula": "LaTaS4", "space_group": "I4_1/amd", "property": "infrared spectrum", "method": {"name": "r²SCAN+rVV10, from the harmonic vibrations at Γ and the Born charges, with the response to a field in r²SCAN", "program": "dft", "known_error": "In our tests of r²SCAN on 200 measured infrared and Raman lines of 41 crystals, half of the frequencies were within 1.6% and nine in ten within 7%, soft ones worst, but no intensity was compared with a measurement."}, "notes": ["By symmetry, the optical modes are 2A1g + 4B1g + B2g + 5Eg, seen in Raman spectra alone; 3A2u + 4Eu, seen in infrared spectra alone; and A1u + A2g + B1u + 2B2u, seen in neither.", "Only a few kinds of bond are examined in naming a mode's motion, so it may also stretch others.", "The lines are at their harmonic, transverse frequencies, and a negative one is imaginary. Stability away from Γ wasn't calculated. Intensities are areas, averaged over directions and for a mole of the formula as it's written. A relative one has the largest as 100, and is null where symmetry forbids the line. Brackets give the direction of the field that is absorbed. Only the main shares of the kinetic energy are given.", "The values leave out spin–orbit coupling.", "The remaining notes are on the crystal's structure and ground state.", "The gap in r²SCAN+rVV10 is typically 20 to 30% too narrow, by our tests."], "values": {"infrared_active_lines": 7, "strongest_line_cm-1": null, "as_calculated_for_the_unstable_structure": {"strongest_line_cm-1": 420, "its_intensity_km_per_mol": 1580, "total_intensity_km_per_mol": 3112, "highest_polar_longitudinal_frequency_cm-1": 472, "lines": [{"frequency_cm-1": -45, "symmetry": "B1u", "relative_intensity": null, "raman_active": false, "kinetic_energy": "S 100%", "motion": "turns TaS₄ groups"}, {"frequency_cm-1": 45, "symmetry": "A2g", "relative_intensity": null, "raman_active": false, "kinetic_energy": "S 100%", "motion": "turns TaS₄ groups"}, {"frequency_cm-1": 54, "symmetry": "Eg", "relative_intensity": null, "raman_active": true, "kinetic_energy": "S 65%, Ta 31%", "motion": "shifts TaS₄ groups"}, {"frequency_cm-1": 78, "symmetry": "Eg", "relative_intensity": null, "raman_active": true, "kinetic_energy": "S 41%, La 33%, Ta 25%"}, {"frequency_cm-1": 81, "symmetry": "B1g", "relative_intensity": null, "raman_active": true, "kinetic_energy": "La 59%, Ta 26%, S 15%"}, {"frequency_cm-1": 88, "symmetry": "Eu (⊥ c)", "relative_intensity": 9, "raman_active": false, "kinetic_energy": "S 45%, La 40%"}, {"frequency_cm-1": 110, "symmetry": "B2g", "relative_intensity": null, "raman_active": true, "kinetic_energy": "S 100%", "motion": "bends TaS₄ groups"}, {"frequency_cm-1": 115, "symmetry": "Eu (⊥ c)", "relative_intensity": 0, "raman_active": false, "kinetic_energy": "S 77%, Ta 22%", "motion": "bends TaS₄ groups"}, {"frequency_cm-1": 127, "symmetry": "Eg", "relative_intensity": null, "raman_active": true, "kinetic_energy": "La 62%, Ta 23%", "motion": "stretches La–S"}, {"frequency_cm-1": 132, "symmetry": "A1u", "relative_intensity": null, "raman_active": false, "kinetic_energy": "S 100%", "motion": "bends TaS₄ groups"}, {"frequency_cm-1": 134, "symmetry": "B1g", "relative_intensity": null, "raman_active": true, "kinetic_energy": "Ta 48%, La 38%", "motion": "shifts TaS₄ groups"}, {"frequency_cm-1": 149, "symmetry": "A2u (∥ c)", "relative_intensity": 21, "raman_active": false, "kinetic_energy": "La 68%, S 20%", "motion": "stretches La–S"}, {"frequency_cm-1": 160, "symmetry": "Eu (⊥ c)", "relative_intensity": 11, "raman_active": false, "kinetic_energy": "S 68%, La 28%", "motion": "stretches La–S"}, {"frequency_cm-1": 182, "symmetry": "Eg", "relative_intensity": null, "raman_active": true, "kinetic_energy": "S 96%", "motion": "bends TaS₄ groups"}, {"frequency_cm-1": 196, "symmetry": "A2u (∥ c)", "relative_intensity": 5, "raman_active": false, "kinetic_energy": "S 71%, Ta 28%", "motion": "bends TaS₄ groups"}, {"frequency_cm-1": 201, "symmetry": "A1g", "relative_intensity": null, "raman_active": true, "kinetic_energy": "S 100%", "motion": "bends TaS₄ groups"}, {"frequency_cm-1": 218, "symmetry": "B1g", "relative_intensity": null, "raman_active": true, "kinetic_energy": "S 87%", "motion": "bends TaS₄ groups"}, {"frequency_cm-1": 227, "symmetry": "B2u", "relative_intensity": null, "raman_active": false, "kinetic_energy": "S 100%", "motion": "bends TaS₄ groups"}, {"frequency_cm-1": 420, "symmetry": "Eu (⊥ c)", "relative_intensity": 100, "raman_active": false, "kinetic_energy": "S 81%, Ta 19%", "motion": "stretches Ta–S antisymmetrically"}, {"frequency_cm-1": 423, "symmetry": "A2u (∥ c)", "relative_intensity": 52, "raman_active": false, "kinetic_energy": "S 80%, Ta 20%", "motion": "stretches Ta–S antisymmetrically"}, {"frequency_cm-1": 433, "symmetry": "B1g", "relative_intensity": null, "raman_active": true, "kinetic_energy": "S 84%, Ta 16%", "motion": "stretches Ta–S antisymmetrically"}, {"frequency_cm-1": 447, "symmetry": "Eg", "relative_intensity": null, "raman_active": true, "kinetic_energy": "S 83%, Ta 17%", "motion": "stretches Ta–S antisymmetrically"}, {"frequency_cm-1": 473, "symmetry": "B2u", "relative_intensity": null, "raman_active": false, "kinetic_energy": "S 100%", "motion": "stretches Ta–S symmetrically"}, {"frequency_cm-1": 482, "symmetry": "A1g", "relative_intensity": null, "raman_active": true, "kinetic_energy": "S 100%", "motion": "stretches Ta–S symmetrically"}]}}, "structure": {"origin_choice": 2, "cell": {"a": 9.308, "c": 7.774}, "sites": [["La", "4a", 0, 0.75, 0.125], ["Ta", "4b", 0, 0.25, 0.375], ["S", "16h", 0, 0.0616, 0.1924]], "relaxed_in": "r²SCAN+rVV10", "starting_structure": "a calculated one from the Alexandria database"}, "ground_state": {"method": "r²SCAN+rVV10", "program": "dft", "energy_above_hull_meV_per_atom": 68, "magnetic_order": "none"}, "notes_on_the_results": {"notes": ["No line or strength counts as a value, since the structure is unstable.", "The Born charges, as means over directions and each element's atoms, are 4.55 for La, 3.65 for Ta and −2.05 for S. A line's dipole needn't follow from the mean Born charges, since their principal values run from 3.04 to 4.85 for Ta and from −4.22 to −0.48 for S.", "An imaginary frequency means that in r²SCAN+rVV10 the crystal would distort along that vibration. Moving the atoms along the vibration at 45i cm⁻¹ would lower the space group to I-42d."]}, "run_times": {"this_property": ["r²SCAN+rVV10 finite-difference Γ-point phonons with their ground state (12 atoms, 45 k-points): 42 s on 16 vCPUs (Intel Xeon).", "r²SCAN DFPT permittivity and Born charges with their ground state (12 atoms, 45 k-points, further k-points of its own for the field's response): 16 s on 16 vCPUs (AMD EPYC).", "Together these used 15 vCPU-minutes."]}}